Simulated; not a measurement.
{"formula": "Tb2S3", "space_group": "Pnma", "property": "refractive index and optical absorption", "method": {"name": "r²SCAN by independent particles, moved to HSE06's gap, without excitons, local fields, phonons or spin–orbit coupling", "program": "our DFT code"}, "notes": ["The 4f electrons of Tb are held in the core, so every transition from or to them is missing, and the real crystal can absorb light below these onsets.", "The onsets share the error of HSE06's gap. In our tests on six semiconductors with 4f electrons in the core, HSE06's gap was narrower than the measured one, mostly an edge of absorption, by 0.35 eV on average and by up to 0.6.", "The remaining notes are on the crystal's structure and ground state.", "Tb is calculated as trivalent, with its 4f electrons held in the core, so their moment and levels are left out. Its PAW file is pslibrary's, regenerated with an added f projector that was set by agreement with VASP."], "caution": "Some of these results are doubtful; see the notes after them.", "values": {"refractive_index_at_long_wavelengths": 2.66, "electronic_permittivity": 7.09, "refractive_index_at_589_nm": 2.96, "refractive_index_at_589_nm_by_polarisation": {"along a": 2.93, "along b": 2.92, "along c": 3.03}, "birefringence_at_long_wavelengths": 0.057, "birefringence_at_589_nm": 0.115, "abbe_number": null, "onset_of_direct_absorption_at_1_per_μm_eV": 2.04, "onset_above_band_gap_eV": 0.72, "onset_of_direct_absorption_at_10_per_μm_eV": 2.79, "direct_absorption_at_589_nm_per_μm": 1.3, "efficiency_of_an_ideal_solar_cell_0.5_μm_thick_by_direct_absorption_percent": 14.2}, "structure": {"cell": {"a": 10.676, "b": 3.886, "c": 10.503}, "sites": [["Tb", "4c", 0.01, 0.25, 0.1866], ["Tb", "4c", 0.1919, 0.25, 0.504], ["S", "4c", 0.1193, 0.25, 0.9444], ["S", "4c", 0.2724, 0.25, 0.1961], ["S", "4c", 0.454, 0.25, 0.8731]], "relaxed_in": "r²SCAN", "starting_structure": "a calculated one from the Materials Project"}, "ground_state": {"method": "r²SCAN", "program": "our DFT code", "energy_above_hull_meV_per_atom": 0, "magnetic_order_without_4f_moments": "none"}, "notes_on_the_results": {"notes": ["Every transition is moved up by 0.44 eV, which makes the least direct gap 1.32 eV, as in HSE06. That is also its band gap.", "The transition across r²SCAN's least direct gap, at Γ, is forbidden or nearly so: its Kane energy 2|p|²/m is under 0.01 eV. The first transition at that point whose mean Kane energy is 1 eV or more lies 1.18 eV higher.", "Direct absorption that is under 1 per μm, but can still matter in a thick piece, begins at the least direct gap of 1.32 eV.", "Some polarisation reaches 1 per μm at 1.99 eV, and at 2.09 eV all of them do, a spread of 0.09 eV. By axis, it is first reached at 1.99 eV along a, 2.09 eV along b and 2.03 eV along c.", "Up to 8 eV, the mean ε₂, smoothed, has a peak of 11 at 6.1 eV.", "Light of 589 nm lies above the direct gap, so the index there is the real part of a complex one, which we haven't tested and which can change fast with the wavelength. The mean index rises by 0.1841 from 656 to 486 nm, for an Abbe number of 10.6, which doesn't count, since the crystal absorbs at or near those wavelengths.", "Sunlight (AM1.5G) offers 35.4 mA/cm² above the band gap of 1.32 eV, of which a film 500 nm thick on a mirror, with no reflection at its front, absorbs 15.4. With only the radiative loss of a perfect absorber with that gap, a film's efficiency would be 14.2%.", "The remaining notes are on the crystal's structure and ground state.", "At its size, the gap in r²SCAN is typically 20 to 40% too narrow, by our tests, and can be under half the real one."], "on_the_method": {"known_error": "We have no test with 4f electrons held in the core, and in our tests on 54 other crystals with direct gaps over 1.2 eV, it missed the refractive index measured below the gap by 3% on average."}}, "run_times": {"this_property": ["Our DFT code, HSE06 single point (20 atoms, 32 k-points): 43 s on 32 vCPUs (AMD EPYC).", "Our DFT code, r²SCAN single point with independent-particle optics, 2 runs (20 atoms, 84 k-points): 40 s (1 k-point for the optics, 69 empty bands) and 12 min (122 empty bands) on 4 vCPUs (AMD EPYC).", "Together these used 74 vCPU-minutes."]}}